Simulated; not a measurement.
{"formula": "Zr4GeN2", "space_group": "Cmcm", "property": "surface energy and work function", "of": {"face": "(1 3 0)", "termination": "Ge, with Zr at 0.14 Å beneath it as cut"}, "method": {"name": "r²SCAN on a slab", "program": "dft", "known_error": "In our r²SCAN tests, work functions were 0.2 eV too low on average and up to 0.7 (37 faces of 16 crystals), and five elements' mean surface energies within 21% of measurement; compounds' are untested."}, "notes": ["The surface stress is rough: in our test on one face of a metal, it went from 0.8 to 1.9 N/m with the mesh and the thickness.", "The slab is bare and stoichiometric. A learned potential (PET-OMat) chose its cut and starting positions, from which r²SCAN relaxed it. A reconstruction may have been missed, and no other thickness was tried."], "structure": {"cell": {"a": 3.462, "b": 10.982, "c": 11.467}, "sites": [["Zr", "4a", 0, 0, 0], ["Zr", "4c", 0, 0.4246, 0.25], ["Zr", "8f", 0, 0.2638, 0.606], ["Ge", "4c", 0, 0.1101, 0.25], ["N", "8f", 0, 0.3671, 0.0628]], "relaxed_in": "r²SCAN", "starting_structure": "a calculated one from the Alexandria database", "slab": {"atoms": 70, "thickness_A": 12.6, "surface_cell": {"a": 7.56, "b": 11.47, "gamma": 90.0}}}, "values": {"surface_energy_J_per_m2": 1.51, "work_function_eV": 3.52, "tensile_surface_stress_averaged_over_directions_N_per_m": 2.5, "outer_atoms_move_out_from_slab_middle_A": {"Ge": 0.22}}, "ground_state": {"method": "r²SCAN", "program": "dft", "energy_above_hull_meV_per_atom": 71, "magnetic_order": "none"}, "notes_on_the_results": {"notes": ["The cut breaks 30.0 Zr–Zr (3.00 to 3.46 Å), 9.2 Zr–N (2.30 to 2.38 Å) and 6.9 Zr–Ge (2.67 to 2.76 Å) bonds per nm², for the two new faces together."]}, "run_times": {"this_property": ["The learned potential PET-OMat, first guess at the structure, which DFT may not use (14 atoms): 13 s on 4 vCPUs (AMD EPYC).", "The learned potential PET-OMat, screening and relaxations of candidate slabs, 3 runs (at most 112 atoms): from 32 s (1 face) to 5.3 min (14 faces) on 16 vCPUs, summing to 6.4 min.", "r²SCAN relaxation in a fixed cell, 4 runs (cell with vacuum, 6 steps): from 30 s (14 atoms, 121 k-points) to 2.0 min (70 atoms, 20 k-points) on 16 vCPUs, summing to 5.1 min.", "r²SCAN single point, 7 runs: from 30 s (14 atoms, 256 k-points, cell with vacuum) to 61 s (14 atoms, 950 k-points) on 16 vCPUs, summing to 5.8 min.", "r²SCAN single point (14 atoms, 1,040 k-points): 99 s on 4 vCPUs (Intel Xeon 6975P-C).", "Together these used 4.7 vCPU-hours.", "These runs were for 4 cuts of its faces together."]}}